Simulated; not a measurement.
{"formula": "SrAg5", "space_group": "P6/mmm", "property": "surface energy and work function", "of": {"face": "(1 0 -1 0)", "terminations": ["half a plane of Ag, with 2 Ag at 0.82 Å beneath it as cut", "half a plane of Ag, with SrAg at 1.65 Å beneath it as cut"]}, "method": {"name": "r²SCAN on a slab", "program": "dft", "known_error": "In our r²SCAN tests, work functions were 0.2 eV too low on average and up to 0.7 (37 faces of 16 crystals), and five elements' mean surface energies within 21% of measurement; compounds' are untested."}, "notes": ["The surface stress is rough: in our test on one face of a metal, it went from 0.8 to 1.9 N/m with the mesh and the thickness.", "The cut leaves half of one plane on each side, and a face that ends in a whole plane can have very different values.", "The cut breaks 24.8 Ag–Ag (2.83 to 3.29 Å) and 24.8 Sr–Ag (3.29 to 3.67 Å) bonds per nm², for the two new faces together.", "The slab's two sides differ, so its energy and stress are their means, and any pair of numbers is in the order of the terminations.", "The slab is bare and stoichiometric. A learned potential (PET-OMat) chose its cut and starting positions, from which r²SCAN relaxed it, with its middle held. A reconstruction may have been missed, and no other thickness was tried."], "values": {"mean_surface_energy_J_per_m2": 0.87, "work_function_eV": [4.17, 3.33], "mean_tensile_surface_stress_averaged_over_directions_N_per_m": 0.5, "outer_atoms_move_out_from_slab_middle_A": [{"Ag": -0.22}, {"Ag": -0.23}]}, "structure": {"cell": {"a": 5.705, "c": 4.603}, "sites": [["Sr", "1a", 0, 0, 0], ["Ag", "2c", "1/3", "2/3", 0], ["Ag", "3g", 0.5, 0, 0.5]], "relaxed_in": "r²SCAN", "starting_structure": "a measured one from the Crystallography Open Database", "slab": {"atoms": 36, "thickness_A": 14.8, "surface_cell": {"a": 4.6, "b": 11.41, "gamma": 90.0}}}, "ground_state": {"method": "r²SCAN", "program": "dft", "energy_above_hull_meV_per_atom": 0, "magnetic_order": "none"}, "notes_on_the_results": {"notes": ["Another cut of this face gives 0.81 J/m², as the mean of its two sides."]}, "run_times": {"this_property": ["The learned potential PET-OMat, first guess at the structure, which DFT may not use (6 atoms): 15 s on 4 vCPUs (AMD EPYC).", "The learned potential PET-OMat, screening and relaxations of candidate slabs, 3 runs (at most 112 atoms): from 33 s (1 face) to 2.9 min (12 faces) on 16 vCPUs, summing to 4.2 min.", "r²SCAN relaxation in a fixed cell, 6 runs (cell with vacuum): from 16 s (18 atoms, 49 k-points, 3 steps) to 3.3 min (60 atoms, 20 k-points, 4 steps) on 16 vCPUs (AMD EPYC), summing to 9.2 min.", "r²SCAN single point, 7 runs: from 30 s (18 atoms, 120 k-points, cell with vacuum) to 4.4 min (60 atoms, 40 k-points, cell with vacuum) on 16 vCPUs (AMD EPYC), summing to 14 min.", "r²SCAN single point, 4 runs: from 16 s (6 atoms, 1,500 k-points) to 59 s (6 atoms, 1,680 k-points) on 4 vCPUs (AMD EPYC), summing to 2.6 min.", "Together these used 7.5 vCPU-hours.", "These runs were for 6 cuts of its faces together."]}}